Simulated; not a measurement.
{"formula": "Li4CaYb2As2P2", "space_group": "Immm", "property": "magnetic ground state among collinear orders", "method": {"name": "r²SCAN", "program": "dft", "known_error": "On compounds of Ce, Yb and the actinides in our tests, it told rightly whether a magnet has a net moment or is an antiferromagnet in 29 of 41, and gave moments to 30 of 43 that have no magnetic order. Its competing phases and elements may have used any of our builds. Put on one zero, their energies agreed within 0.13 meV per atom in nine of ten, but about one magnetic run in fifty ended in another state."}, "notes": ["The moments are spins alone, and a site's is that within a sphere whose radius is about 0.4 of its atom's shortest bond.", "The values with spin–orbit coupling rest on a further run, with no atom moved and the spins started along c. All the others leave it out.", "r²SCAN binds trivalent Yb too weakly, by about 0.6 eV for each Yb atom beyond its usual error, and divalent YbCl₂ by 0.4, in our tests against measurement.", "r²SCAN puts ytterbium's filled 4f states too high, which often closes a gap."], "caution": "Some of these results are doubtful; see the notes after them.", "values": {"magnetic_order": "antiferromagnetic", "kind_of_order_is_decided_in_this_method": false, "net_moment_μB_per_formula_unit": 0.0, "site_moments_μB": {"Yb": [0.21, -0.21]}, "with_spin_orbit": {"sizes_of_spin_moments_μB": {"Yb": 0.13}}, "without_it_on_the_same_k_points": {"sizes_of_spin_moments_μB": {"Yb": 0.21}}, "list_of_orders": [{"order": "the ground state's order (spins opposed in none of the Yb–Yb pairs at 3.44 Å, half at 5.34 Å and all at 6.85 Å)", "energy_meV_per_magnetic_atom": -0.5}, {"order": "parallel spins", "energy_meV_per_magnetic_atom": 0}, {"order": "spins opposed in none of the Yb–Yb pairs at 3.44 Å, all at 5.34 Å and none at 6.85 Å", "energy_meV_per_magnetic_atom": 0.3}, {"order": "spins opposed in all of the Yb–Yb pairs at 3.44 Å, half at 5.34 Å and all at 6.85 Å", "energy_meV_per_magnetic_atom": 0.9}]}, "structure": {"cell": {"a": 4.185, "b": 6.849, "c": 13.921}, "sites": [["Li", "8l", 0, 0.3067, 0.3271], ["Ca", "2a", 0, 0, 0], ["Yb", "4j", 0.5, 0, 0.3765], ["As", "4i", 0, 0, 0.2164], ["P", "4h", 0, 0.1772, 0.5]], "relaxed_in": "r²SCAN", "starting_structure": "a calculated one from the Open Quantum Materials Database"}, "ground_state": {"method": "r²SCAN", "program": "dft", "energy_above_hull_meV_per_atom": 46}, "notes_on_the_results": {"notes": ["By their coarse meshes of k-points, the list's energies can be several meV off.", "The magnetic order is undecided, since the lowest states are too close to rank with confidence. One of them has a net moment of 0.3 μB per formula unit, and the values are for another. Spins are parallel out to 4.19 Å, and opposed in half of the Yb–Yb pairs at 5.34 Å and in none at 5.42 Å. The spins form (011) layers 1.5 to 4.6 Å apart, two up and two down. DFT often gives a metal weak moments that the real one lacks, so this one's may not be real.", "This is the lowest state found from 11 collinear starts. The list's distances and energies, per Yb, are from rougher runs with fewer k-points, on the structure relaxed from parallel spins. With the full k-points, and relaxed only where that promised a gain, this state lies 0.6 meV per Yb below parallel spins. Relaxing this order promised next to no gain, so its structure is the one to which the parallel start relaxed. The list leaves out further states, from +1.1 up.", "Spin–orbit coupling takes the ground state's density of states at the Fermi level from 0.54 to 1.24 per eV per atom. So large a change may come from a sharp peak, and is then unreliable.", "Its moment on Yb probably comes from its 4f states lying too high, since divalent Yb has none."]}}